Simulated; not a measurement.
{"series": "Ions by the loss of H from InH₃₋ₙ(OMe)ₙ, in the gas", "what_changes": "the number of H ligands that OMe replaces, n", "about": "These values are gathered from the members' own records, and the series may have further members that aren't given here. A pair of members is compared in the methods that have both. The methods disagree on it if two put it in opposite orders, each by more than any stated margin, and it's otherwise too close to tell if one is within that margin. Signs are counted likewise. A percentage is null where the mean size is within the margin. Agreement between methods doesn't show that they're right.", "quantities": [{"quantity": "the threshold at 0 K of dissociative attachment, with the electron on what is lost, in eV", "methods_and_checks": ["A threshold is the least energy that an electron has to bring for the parts at rest, with no barrier or resonance calculated, and a negative one means that the step gives out energy. Single points in PySCF, in a triple-zeta basis with diffuse functions (quadruple zeta for CCSD(T)), on ωB97X-D3(BJ) structures, with a shared spin–orbit shift and, unless the value is vertical, zero-point energy. A member may never have been made. Each ion has the lowest form that any start reached. Other isomers weren't searched for, and may lie lower. Thresholds of attachment aren't checked against measurements."], "members": [{"member": "e⁻ + InH3 → InH2 + H⁻", "ωB97M-V": 2.3, "PBE0-D3(BJ)": 2.33, "r²SCAN-D4": 2.25, "B2GP-PLYP-D3(BJ)": 2.44, "CCSD(T)": 2.32}, {"member": "e⁻ + InH2(OMe) → InH(OMe) + H⁻", "ωB97M-V": 2.22, "PBE0-D3(BJ)": 2.22, "r²SCAN-D4": 2.13, "B2GP-PLYP-D3(BJ)": 2.34, "CCSD(T)": 2.24}, {"member": "e⁻ + InH(OMe)2 → In(OMe)2 + H⁻", "ωB97M-V": 2.16, "PBE0-D3(BJ)": 2.12, "r²SCAN-D4": 2.0, "B2GP-PLYP-D3(BJ)": 2.26, "CCSD(T)": 2.2}], "agreement": {"margin": 0.05, "all methods": {"on_each_member's_sign": {"agree": 3, "disagree": 0}, "on_each_pair's_order": {"agree": 2, "disagree": 0, "too_close_to_tell": 1}}, "PBE0-D3(BJ) against ωB97M-V": {"on_each_member's_sign": {"agree": 3, "disagree": 0}, "on_each_pair's_order": {"agree": 3, "disagree": 0}, "mean_difference": -0.00333, "mean_absolute_difference_as_percent_of_the_mean_size": 1.0, "mean_absolute_difference_in_changes_between_members_as_percent_of_their_mean_size": 50.0}, "r²SCAN-D4 against ωB97M-V": {"on_each_member's_sign": {"agree": 3, "disagree": 0}, "on_each_pair's_order": {"agree": 3, "disagree": 0}, "mean_difference": -0.1, "mean_absolute_difference_as_percent_of_the_mean_size": 4.5, "mean_absolute_difference_in_changes_between_members_as_percent_of_their_mean_size": 78.6}, "B2GP-PLYP-D3(BJ) against ωB97M-V": {"on_each_member's_sign": {"agree": 3, "disagree": 0}, "on_each_pair's_order": {"agree": 3, "disagree": 0}, "mean_difference": 0.12, "mean_absolute_difference_as_percent_of_the_mean_size": 5.4, "mean_absolute_difference_in_changes_between_members_as_percent_of_their_mean_size": 28.6}, "CCSD(T) against ωB97M-V": {"on_each_member's_sign": {"agree": 3, "disagree": 0}, "on_each_pair's_order": {"agree": 2, "disagree": 0, "too_close_to_tell": 1}, "mean_difference": 0.0267, "mean_absolute_difference_as_percent_of_the_mean_size": 1.2, "mean_absolute_difference_in_changes_between_members_as_percent_of_their_mean_size": 14.3}}}, {"quantity": "the threshold at 0 K of dissociative ionisation, in eV", "methods_and_checks": ["A threshold is the least energy that an electron has to bring for the parts at rest, with no barrier or resonance calculated, and a negative one means that the step gives out energy. Single points in PySCF, in a triple-zeta basis with diffuse functions (quadruple zeta for CCSD(T)), on ωB97X-D3(BJ) structures, with a shared spin–orbit shift and, unless the value is vertical, zero-point energy. A member may never have been made. Each ion has the lowest form that any start reached. Other isomers weren't searched for, and may lie lower. The check that follows covers only the members that are marked as within it. On 16 measured thresholds of dissociative ionisation (of halomethanes, three hydrides and three carbonyls), ωB97M-V is off by a mean of 0.25 eV (2.1%), which passes the limit of 3% that was set beforehand, as do its trends."], "members": [{"member": "e⁻ + InH3 → InH2⁺ + H + 2 e⁻", "ωB97M-V": 9.72, "PBE0-D3(BJ)": 9.62, "r²SCAN-D4": 9.72, "B2GP-PLYP-D3(BJ)": 9.6, "CCSD(T)": 9.72}, {"member": "e⁻ + InH2(OMe) → InH(OMe)⁺ + H + 2 e⁻", "ωB97M-V": 9.95, "PBE0-D3(BJ)": 9.81, "r²SCAN-D4": 9.89, "B2GP-PLYP-D3(BJ)": 9.79, "CCSD(T)": 9.94}, {"member": "e⁻ + InH(OMe)2 → In(OMe)2⁺ + H + 2 e⁻", "ωB97M-V": 10.35, "PBE0-D3(BJ)": 10.15, "r²SCAN-D4": 10.19, "B2GP-PLYP-D3(BJ)": 10.15, "CCSD(T)": 10.32}], "agreement": {"margin": 0.05, "all methods": {"on_each_member's_sign": {"agree": 3, "disagree": 0}, "on_each_pair's_order": {"agree": 3, "disagree": 0}}, "PBE0-D3(BJ) against ωB97M-V": {"on_each_member's_sign": {"agree": 3, "disagree": 0}, "on_each_pair's_order": {"agree": 3, "disagree": 0}, "mean_difference": -0.147, "mean_absolute_difference_as_percent_of_the_mean_size": 1.5, "mean_absolute_difference_in_changes_between_members_as_percent_of_their_mean_size": 15.9}, "r²SCAN-D4 against ωB97M-V": {"on_each_member's_sign": {"agree": 3, "disagree": 0}, "on_each_pair's_order": {"agree": 3, "disagree": 0}, "mean_difference": -0.0733, "mean_absolute_difference_as_percent_of_the_mean_size": 0.7, "mean_absolute_difference_in_changes_between_members_as_percent_of_their_mean_size": 25.4}, "B2GP-PLYP-D3(BJ) against ωB97M-V": {"on_each_member's_sign": {"agree": 3, "disagree": 0}, "on_each_pair's_order": {"agree": 3, "disagree": 0}, "mean_difference": -0.16, "mean_absolute_difference_as_percent_of_the_mean_size": 1.6, "mean_absolute_difference_in_changes_between_members_as_percent_of_their_mean_size": 12.7}, "CCSD(T) against ωB97M-V": {"on_each_member's_sign": {"agree": 3, "disagree": 0}, "on_each_pair's_order": {"agree": 3, "disagree": 0}, "mean_difference": -0.0133, "mean_absolute_difference_as_percent_of_the_mean_size": 0.1, "mean_absolute_difference_in_changes_between_members_as_percent_of_their_mean_size": 4.8}}}, {"quantity": "the threshold at 0 K of dissociative attachment, with the electron on what remains, in eV", "methods_and_checks": ["A threshold is the least energy that an electron has to bring for the parts at rest, with no barrier or resonance calculated, and a negative one means that the step gives out energy. Single points in PySCF, in a triple-zeta basis with diffuse functions (quadruple zeta for CCSD(T)), on ωB97X-D3(BJ) structures, with a shared spin–orbit shift and, unless the value is vertical, zero-point energy. A member may never have been made. Each ion has the lowest form that any start reached. Other isomers weren't searched for, and may lie lower. Thresholds of attachment aren't checked against measurements."], "members": [{"member": "e⁻ + InH3 → InH2⁻ + H", "ωB97M-V": 1.71, "PBE0-D3(BJ)": 1.59, "r²SCAN-D4": 1.62, "B2GP-PLYP-D3(BJ)": 1.63, "CCSD(T)": 1.63}, {"member": "e⁻ + InH2(OMe) → InH(OMe)⁻ + H", "ωB97M-V": 1.14, "PBE0-D3(BJ)": 1.05, "r²SCAN-D4": 1.07, "B2GP-PLYP-D3(BJ)": 1.05, "CCSD(T)": 1.08}, {"member": "e⁻ + InH(OMe)2 → In(OMe)2⁻ + H", "ωB97M-V": 0.34, "PBE0-D3(BJ)": 0.25, "r²SCAN-D4": 0.26, "B2GP-PLYP-D3(BJ)": 0.21, "CCSD(T)": 0.29}], "agreement": {"margin": 0.05, "all methods": {"on_each_member's_sign": {"agree": 3, "disagree": 0}, "on_each_pair's_order": {"agree": 3, "disagree": 0}}, "PBE0-D3(BJ) against ωB97M-V": {"on_each_member's_sign": {"agree": 3, "disagree": 0}, "on_each_pair's_order": {"agree": 3, "disagree": 0}, "mean_difference": -0.1, "mean_absolute_difference_as_percent_of_the_mean_size": 9.4, "mean_absolute_difference_in_changes_between_members_as_percent_of_their_mean_size": 2.2}, "r²SCAN-D4 against ωB97M-V": {"on_each_member's_sign": {"agree": 3, "disagree": 0}, "on_each_pair's_order": {"agree": 3, "disagree": 0}, "mean_difference": -0.08, "mean_absolute_difference_as_percent_of_the_mean_size": 7.5, "mean_absolute_difference_in_changes_between_members_as_percent_of_their_mean_size": 1.5}, "B2GP-PLYP-D3(BJ) against ωB97M-V": {"on_each_member's_sign": {"agree": 3, "disagree": 0}, "on_each_pair's_order": {"agree": 3, "disagree": 0}, "mean_difference": -0.1, "mean_absolute_difference_as_percent_of_the_mean_size": 9.4, "mean_absolute_difference_in_changes_between_members_as_percent_of_their_mean_size": 3.6}, "CCSD(T) against ωB97M-V": {"on_each_member's_sign": {"agree": 3, "disagree": 0}, "on_each_pair's_order": {"agree": 3, "disagree": 0}, "mean_difference": -0.0633, "mean_absolute_difference_as_percent_of_the_mean_size": 6.0, "mean_absolute_difference_in_changes_between_members_as_percent_of_their_mean_size": 2.2}}}]}